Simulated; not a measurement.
{"formula": "Ti2MnGe2", "space_group": "P4/mbm", "property": "orbital make-up of the electronic states", "method": {"name": "r²SCAN, with Löwdin's projections of the states", "program": "our DFT code", "known_error": "In our tests on 61 crystals, our DFT code and VASP agreed within 0.05 eV on a centre and 1 point on a share nine times in ten, but another choice of orbitals often changes a share by 10 to 60% of itself, and typically moves a centre by 0.1 eV, or by 0.3 for an early metal's d and 0.7 for a metal's p."}, "notes": ["Our DFT code projects the states on free atoms' orbitals, made orthogonal by Löwdin's method, and our own script averages over energy, so counts and shares are approximate.", "A shell's centre is the mean energy of the middle 80% of its filled states, over all its element's atoms, and its marks are the means around their 10% and 90% points. Its count includes its share of the bonds, so a formally empty shell has one too.", "Energies are from the Fermi level, and states are counted down to −12 eV, or −17 for Ti 3d, Ge 4s and Ge 4p. A shell may have gaps between its marks, so its centre is a mean and needn't be a level. Weight in a distant band can pull a mark far out, and the centre too.", "Densities of states are of both spins, and are converged to about 5%, except beside narrow peaks and in dips. Those at the Fermi level are averaged over about 0.1 eV, so beside a steep edge they take in its tail.", "The rest of the states lies in shells that aren't named, such as most elements' outer s, or in no orbital, as between the atoms. Most metals' empty p shells aren't projected on, so their neighbours' counts and shares take in part of that weight.", "The remaining notes are on the crystal's structure and ground state.", "r²SCAN can give a metal moments that are too large, or that the real one lacks, and can choose the wrong order."], "values": {"filled_shells": {"Ti 3d": {"electrons_per_atom": 3.0, "centre_eV": -1.74, "lower_mark_eV": -5.2, "upper_mark_eV": -0.3}, "Mn 3d": {"electrons_per_atom": 5.7, "centre_eV": -2.6, "lower_mark_eV": -4.1, "upper_mark_eV": -0.7}, "Ge 4s": {"electrons_per_atom": 1.4, "centre_eV": -9.46, "lower_mark_eV": -11.4, "upper_mark_eV": -5.6}, "Ge 4p": {"electrons_per_atom": 3.2, "centre_eV": -3.58, "lower_mark_eV": -6.7, "upper_mark_eV": -1.5}}, "states_at_the_fermi_level_per_eV_per_atom": 0.5, "mean_states_per_eV_per_atom_in_ranges_from_the_fermi_level": {"−1.5 to 0 eV": 0.7, "−0.3 to 0 eV": 0.67, "0 to 0.3 eV": 0.45, "0 to 1.5 eV": 0.69}, "shares_at_the_fermi_level_percent": {"Ti 3d": 67, "Mn 3d": 16, "Ge 4p": 10, "the rest": 7}, "states_at_the_fermi_level_per_eV_per_atom_of_its_element": {"Ti 3d": 0.84, "Mn 3d": 0.41, "Ge 4s": 0.006, "Ge 4p": 0.12}}, "structure": {"cell": {"a": 6.53, "c": 3.656}, "sites": [["Ti", "4g", 0.1698, 0.6698, 0], ["Mn", "2b", 0, 0, 0.5], ["Ge", "4h", 0.3654, 0.8654, 0.5]], "relaxed_in": "r²SCAN", "starting_structure": "a calculated one from the Alexandria database"}, "ground_state": {"method": "r²SCAN", "program": "our DFT code", "energy_above_hull_meV_per_atom": 54, "magnetic_order": "ferromagnetic"}, "notes_on_the_results": {"notes": ["Within 1.5 eV of the Fermi level the density of states, per eV and atom and averaged over about 0.1 eV, is highest (1.16) at +1.30 eV. Within 1.5 eV of the Fermi level it is lowest (0.40) at +0.55 eV."]}, "run_times": {"this_property": ["Our DFT code, r²SCAN single point with density of states (10 atoms, 360 k-points, 1,800-point k-mesh for the density of states, spin-polarised): 44 s on 16 vCPUs (AMD EPYC)."]}}